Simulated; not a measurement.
{"material": "amorphous Al₀.₆Si₀.₄O₁.₇ on 4H-SiC", "family": "amorphous insulators on GaN and silicon carbide", "design": {"channel": "4H-SiC", "host": "Al", "guest": "Si", "share": 0.4, "nitrogen": 0}, "what": "one cell of amorphous Al₀.₆Si₀.₄O₁.₇", "formula": "Al26O73Si17", "method": "Quenched from the melt with the learned potential PET-MAD, which also gave the vibrations, and relaxed with its cell in r²SCAN (our DFT code). The gap with vibrations is from one snapshot, so its difference from the gap at rest is noisy. A gap is at Γ. It passes over one filled level for every 20 anions, and up to as many empty ones that are spread over fewer than ten atoms. The optical permittivity is from r²SCAN in VASP.", "check_against_measurements": {"summary": "Barriers for holes were compared with 18 photoemission values from three groups, mostly of simple oxides on GaN. A change of insulator within one group's values was 0.63 eV off, against 1.03 eV for predicting no change, but among the metal oxides alone it was hardly better than predicting no change. Barriers for electrons failed the same check (1.6 eV off, no better than no change), and oxynitrides, the interface's own dipole and the other properties are unchecked.", "properties": {"barrier for holes": {"bar": "missed, with an error in a change of 0.63 eV, where 0.5 was allowed and predicting no change gives 1.03", "least_change_taken_as_resolved": "0.65 eV"}}, "failed": {"barrier for electrons": "an error in a change of 1.63 eV, against a bar of 0.50 and 1.60 for predicting no change"}}, "caveats": ["The hybrid's gaps of these glasses can miss those of real films by about 2 eV either way. Silica's is 9.9 eV against a measured 8.9 (Afanas'ev and Stesmans, 2000), and MgO's barriers on GaN are 2.3 eV for holes and 0.1 for electrons, against a measured 1.2 and 2.8 (Supardan and colleagues, 2019)."], "caution": "Some of these results are doubtful; see the notes after them.", "quench_ps": 13.8, "partly_crystallised": false, "density_g_cm3": 2.282, "optical_permittivity_zz": 2.23, "gap_ev": {"r2scan": 4.429, "hse06": 5.529, "dielectric_dependent_pbe0": 8.296, "dielectric_dependent_pbe0_with_vibrations": 8.14}, "cations": {"Al": {"anions_around": 4.154, "median_bond_angstrom": 1.779}, "Si": {"anions_around": 4.0, "median_bond_angstrom": 1.617}}, "largest_force_left_ev_angstrom": 0.062, "structure_from_learned_potential": {"lattice_angstrom": [[11.975, 0.0, 0.0], [0.0, 11.975, 0.0], [0.0, 0.0, 11.975]], "sites_fractional": [["O", 0.3217, 0.9954, 0.29], ["O", 0.0865, 0.9054, 0.5977], ["O", 0.6074, 0.9937, 0.305], ["O", 0.7688, 0.8639, 0.9489], ["Al", 0.313, 0.6711, 0.1324], ["Al", 0.2817, 0.4435, 0.5825], ["Al", 0.7237, 0.6794, 0.1753], ["Al", 0.4811, 0.4907, 0.3876], ["O", 0.3299, 0.6179, 0.273], ["O", 0.1564, 0.4624, 0.2594], ["O", 0.3232, 0.9829, 0.0708], ["Al", 0.5676, 0.1164, 0.357], ["O", 0.6691, 0.0261, 0.5683], ["O", 0.071, 0.5204, 0.9607], ["Al", 0.928, 0.4805, 0.9663], ["Si", 0.0533, 0.0038, 0.0588], ["Al", 0.8485, 0.6609, 0.7763], ["O", 0.2583, 0.4123, 0.9295], ["O", 0.4177, 0.71, 0.0449], ["Al", 0.6897, 0.5469, 0.3833], ["O", 0.9296, 0.7747, 0.7534], ["Al", 0.0921, 0.4883, 0.1186], ["O", 0.8417, 0.7366, 0.1173], ["Al", 0.732, 0.2643, 0.7389], ["O", 0.3414, 0.9766, 0.8563], ["O", 0.5513, 0.8766, 0.1078], ["Al", 0.9933, 0.3121, 0.7987], ["O", 0.4664, 0.1931, 0.2783], ["O", 0.6152, 0.4315, 0.4382], ["O", 0.6534, 0.2121, 0.4205], ["O", 0.3453, 0.5339, 0.6671], ["O", 0.2748, 0.1683, 0.9544], ["O", 0.9374, 0.3441, 0.9234], ["Al", 0.6548, 0.9127, 0.2027], ["O", 0.6368, 0.6795, 0.0472], ["O", 0.5866, 0.4978, 0.9081], ["O", 0.5522, 0.3258, 0.0585], ["O", 0.6959, 0.9058, 0.7447], ["O", 0.0567, 0.2579, 0.5436], ["Al", 0.3924, 0.2866, 0.3739], ["Si", 0.7497, 0.0149, 0.6791], ["Si", 0.6842, 0.8298, 0.8515], ["O", 0.6591, 0.773, 0.2717], ["Si", 0.1607, 0.2201, 0.6517], ["O", 0.7401, 0.4513, 0.0351], ["O", 0.4856, 0.9614, 0.6734], ["O", 0.3796, 0.7654, 0.7288], ["O", 0.9913, 0.6476, 0.516], ["Si", 0.9674, 0.3564, 0.6021], ["O", 0.1726, 0.6843, 0.6422], ["Si", 0.6332, 0.3838, 0.9647], ["Al", 0.9814, 0.243, 0.1509], ["Si", 0.6037, 0.3046, 0.5036], ["O", 0.1885, 0.6798, 0.4143], ["O", 0.0414, 0.4148, 0.6979], ["O", 0.272, 0.9254, 0.4904], ["O", 0.583, 0.8335, 0.5101], ["O", 0.8801, 0.292, 0.69], ["Si", 0.3726, 0.9503, 0.4059], ["Al", 0.4609, 0.3003, 0.1668], ["O", 0.4677, 0.2915, 0.4967], ["Si", 0.8427, 0.862, 0.0647], ["O", 0.1083, 0.0585, 0.4298], ["Al", 0.4213, 0.8876, 0.7786], ["O", 0.9682, 0.9016, 0.0386], ["O", 0.065, 0.2385, 0.2767], ["O", 0.9131, 0.4358, 0.5083], ["O", 0.7366, 0.5431, 0.2416], ["Si", 0.5566, 0.9534, 0.5633], ["O", 0.1589, 0.5024, 0.5042], ["O", 0.2031, 0.0968, 0.6165], ["O", 0.4509, 0.3982, 0.2791], ["Al", 0.9673, 0.8804, 0.67], ["Al", 0.8155, 0.4373, 0.162], ["O", 0.8452, 0.5801, 0.9007], ["O", 0.9949, 0.1218, 0.0761], ["Al", 0.2924, 0.7454, 0.337], ["O", 0.6567, 0.3117, 0.6238], ["O", 0.2545, 0.3086, 0.6238], ["O", 0.5501, 0.8274, 0.8958], ["O", 0.7825, 0.9457, 0.1491], ["Al", 0.1114, 0.1997, 0.4087], ["Al", 0.5636, 0.7674, 0.3858], ["Si", 0.2045, 0.5344, 0.9377], ["Al", 0.2405, 0.2943, 0.0096], ["Al", 0.2931, 0.6543, 0.7251], ["Al", 0.2317, 0.5318, 0.3662], ["O", 0.2185, 0.5754, 0.0762], ["O", 0.4151, 0.8194, 0.3747], ["O", 0.7054, 0.6985, 0.8207], ["Si", 0.2588, 0.9439, 0.1801], ["Al", 0.6956, 0.589, 0.934], ["O", 0.8741, 0.9831, 0.6426], ["O", 0.1294, 0.9772, 0.1722], ["Si", 0.8826, 0.5684, 0.5403], ["O", 0.8583, 0.3053, 0.189], ["O", 0.3475, 0.4709, 0.4436], ["O", 0.2422, 0.6304, 0.8601], ["O", 0.0956, 0.2131, 0.7676], ["O", 0.1394, 0.9984, 0.9539], ["Al", 0.1894, 0.3157, 0.2337], ["Si", 0.5322, 0.7749, 0.0264], ["O", 0.3121, 0.2972, 0.1423], ["O", 0.2621, 0.8041, 0.2019], ["O", 0.8442, 0.5697, 0.6668], ["Si", 0.161, 0.9954, 0.5358], ["O", 0.4724, 0.0249, 0.4622], ["O", 0.6857, 0.307, 0.8698], ["Si", 0.2714, 0.0345, 0.9518], ["Si", 0.1237, 0.6339, 0.5333], ["O", 0.9437, 0.5012, 0.1189], ["O", 0.1112, 0.3324, 0.0959], ["O", 0.7413, 0.1221, 0.7541], ["O", 0.7876, 0.6122, 0.4582], ["O", 0.5543, 0.6188, 0.3816], ["O", 0.2465, 0.2664, 0.3685]]}, "structure_after_r2scan": {"lattice_angstrom": [[11.872, 0.048, 0.203], [0.048, 12.077, 0.22], [0.203, 0.22, 11.921]], "sites_fractional": [["O", 0.313, 0.9854, 0.2954], ["O", 0.1057, 0.9283, 0.6448], ["O", 0.6076, 0.9976, 0.2906], ["O", 0.7751, 0.8605, 0.9362], ["Al", 0.3085, 0.6692, 0.124], ["Al", 0.2819, 0.4567, 0.5853], ["Al", 0.7241, 0.6781, 0.1716], ["Al", 0.4795, 0.4867, 0.3817], ["O", 0.3313, 0.6138, 0.2644], ["O", 0.1531, 0.461, 0.2619], ["O", 0.3252, 0.997, 0.0756], ["Al", 0.569, 0.1132, 0.3526], ["O", 0.6759, 0.0183, 0.5541], ["O", 0.0648, 0.5151, 0.9626], ["Al", 0.9206, 0.4729, 0.9711], ["Si", 0.0534, 0.0044, 0.062], ["Al", 0.8513, 0.6588, 0.7745], ["O", 0.2614, 0.4214, 0.934], ["O", 0.4158, 0.7041, 0.0327], ["Al", 0.688, 0.5435, 0.3834], ["O", 0.932, 0.7725, 0.7542], ["Al", 0.0862, 0.4865, 0.1213], ["O", 0.8432, 0.7363, 0.1103], ["Al", 0.7306, 0.258, 0.7343], ["O", 0.3511, 0.9889, 0.8601], ["O", 0.542, 0.867, 0.1079], ["Al", 0.9903, 0.3088, 0.8042], ["O", 0.4623, 0.1899, 0.2822], ["O", 0.6135, 0.4254, 0.432], ["O", 0.6522, 0.2077, 0.4153], ["O", 0.3436, 0.5544, 0.6561], ["O", 0.2775, 0.1791, 0.9529], ["O", 0.9368, 0.3386, 0.9313], ["Al", 0.6479, 0.9095, 0.1941], ["O", 0.6368, 0.6769, 0.0449], ["O", 0.5911, 0.4919, 0.9104], ["O", 0.5551, 0.3167, 0.0593], ["O", 0.7, 0.9008, 0.7333], ["O", 0.0632, 0.2651, 0.5499], ["Al", 0.3912, 0.2828, 0.3791], ["Si", 0.7522, 0.0117, 0.6667], ["Si", 0.6873, 0.8277, 0.8447], ["O", 0.6576, 0.7705, 0.2681], ["Si", 0.1679, 0.2302, 0.6573], ["O", 0.7449, 0.4372, 0.0367], ["O", 0.4913, 0.9619, 0.6702], ["O", 0.3704, 0.7769, 0.7382], ["O", 0.9882, 0.6525, 0.5079], ["Si", 0.9692, 0.3597, 0.6064], ["O", 0.1669, 0.6986, 0.631], ["Si", 0.6395, 0.3766, 0.9649], ["Al", 0.9807, 0.2384, 0.1625], ["Si", 0.6029, 0.2982, 0.4998], ["O", 0.1878, 0.682, 0.4046], ["O", 0.0367, 0.4164, 0.7035], ["O", 0.2788, 0.9303, 0.5079], ["O", 0.5845, 0.8281, 0.5077], ["O", 0.8801, 0.29, 0.6936], ["Si", 0.372, 0.9447, 0.4096], ["Al", 0.4594, 0.2962, 0.1687], ["O", 0.4659, 0.2857, 0.5], ["Si", 0.8435, 0.861, 0.0539], ["O", 0.1079, 0.0575, 0.4507], ["Al", 0.422, 0.8943, 0.781], ["O", 0.9697, 0.906, 0.031], ["O", 0.0649, 0.233, 0.2859], ["O", 0.9166, 0.4398, 0.5107], ["O", 0.7323, 0.5409, 0.2393], ["Si", 0.561, 0.9481, 0.5574], ["O", 0.1566, 0.5098, 0.5078], ["O", 0.2228, 0.1157, 0.6142], ["O", 0.4514, 0.3936, 0.2782], ["Al", 0.9746, 0.887, 0.6832], ["Al", 0.8102, 0.4292, 0.1686], ["O", 0.8431, 0.575, 0.8998], ["O", 0.9946, 0.1201, 0.0877], ["Al", 0.2991, 0.7409, 0.3273], ["O", 0.6586, 0.3069, 0.6174], ["O", 0.257, 0.3253, 0.6372], ["O", 0.5525, 0.8293, 0.8929], ["O", 0.7749, 0.9427, 0.1328], ["Al", 0.1117, 0.1967, 0.419], ["Al", 0.5631, 0.7611, 0.3873], ["Si", 0.1975, 0.5387, 0.936], ["Al", 0.2419, 0.3005, 0.0124], ["Al", 0.2854, 0.6689, 0.7183], ["Al", 0.2288, 0.5308, 0.3639], ["O", 0.208, 0.5813, 0.0735], ["O", 0.414, 0.8146, 0.3771], ["O", 0.7052, 0.6971, 0.8177], ["Si", 0.258, 0.9426, 0.1806], ["Al", 0.6928, 0.5881, 0.9307], ["O", 0.881, 0.9831, 0.6355], ["O", 0.1253, 0.9664, 0.1746], ["Si", 0.8815, 0.5708, 0.5369], ["O", 0.856, 0.2998, 0.2034], ["O", 0.3448, 0.47, 0.4418], ["O", 0.2259, 0.6345, 0.851], ["O", 0.0959, 0.2128, 0.7718], ["O", 0.1447, 0.0084, 0.9575], ["Al", 0.1872, 0.3148, 0.2388], ["Si", 0.5304, 0.7715, 0.0226], ["O", 0.311, 0.2977, 0.1446], ["O", 0.2701, 0.8031, 0.1934], ["O", 0.8417, 0.5736, 0.6646], ["Si", 0.1732, 0.0058, 0.557], ["O", 0.4761, 0.0174, 0.4563], ["O", 0.6897, 0.3022, 0.8669], ["Si", 0.2765, 0.0465, 0.9539], ["Si", 0.1213, 0.6412, 0.5273], ["O", 0.9368, 0.4964, 0.1234], ["O", 0.1092, 0.3323, 0.1027], ["O", 0.7348, 0.1158, 0.7413], ["O", 0.7854, 0.6087, 0.4534], ["O", 0.5512, 0.6148, 0.3832], ["O", 0.2448, 0.2657, 0.3742]]}, "notes_on_the_results": {"known_limit": "Against 12 measured cases on GaN and SiC, ten of this method's conduction edges were within about 0.8 eV, as often high as low. MgO's was about 3 eV too low, and that of an oxide of Al and Ti 1.5 eV too high. So a change in the barrier for electrons between insulators was no better than predicting none. "}, "run_times": ["r²SCAN and HSE06 on the channel's crystal in our DFT code (8 atoms): 8 s on 16 vCPUs (Intel Xeon).", "melt, quench and vibrations of the glass with PET-MAD, 6 runs (116 atoms): 2,317 to 2,415 s each on 4 vCPUs (AMD EPYC).", "r²SCAN relaxation of the glass in our DFT code, 6 runs (116 atoms): 118 to 211 s each on 16 vCPUs (AMD EPYC, Intel Xeon).", "levels of the glass in our DFT code, once with HSE06 and twice with dielectric-dependent PBE0, 6 runs (116 atoms): 167 to 314 s each on 16 vCPUs (AMD EPYC, Intel Xeon).", "melt and quench of the insulator on the channel with PET-MAD, 10 runs (288 atoms): 636 to 1,595 s each on 16 vCPUs (AMD EPYC, Intel Xeon).", "r²SCAN relaxation of the stack in our DFT code, 10 runs (384 atoms): 119 to 288 s each on 16 vCPUs (AMD EPYC, Intel Xeon)."]}